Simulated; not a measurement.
{"property": "binding of a point defect to a dislocation", "host": "AlAs", "host_structure": "zinc-blende", "dislocation": "90° Shockley partial", "burgers_vector": "1/6⟨112⟩, 2.32 Å long", "line": "⟨110⟩", "glide_plane": "{111}", "core": "As core", "form": "glide set, with the double-period reconstruction", "defect": "S in place of As", "series": ["Substitutes for As, and its vacancy, at the 90° Shockley partial (As core; double period) in AlAs, by defect", "S in place of As at the dislocations of AlAs, by dislocation"], "definition": "The defect's energy in the perfect crystal less that at its best place found at the core, each over the same cell without it, so that a positive value means attraction. The defect is defined by the atoms added and removed, and may take any shape. The main value has the Fermi level at the middle of each method's own gap, and on each side the charge that HSE06 makes stable there, among those found. The cores' own bands keep their filling.", "cell": "A periodic cell of 576 atoms, 16.1 Å long along the line, has two straight dislocations of opposite sign, joined by a ribbon of intrinsic stacking fault. Each lies 20 Å from the nearest other, and the cell was strained to cancel its mean stress, except along the line. The two cores are chemically unlike, and can carry opposite charges, which shifts each one's electrostatic potential. One dislocation takes the defect.", "method": "Plane-wave PAW DFT in our DFT code, at 0 K, with no vibrations or spin–orbit coupling. Every run has a cutoff of 330 eV (the middle of its fade, and below the program's default for many elements), with our DFT code's larger frozen core for As, and Gaussian smearing of 0.01 eV. r²SCAN relaxed the structures, at its own lattice. The values in HSE06 and a dielectric-dependent r²SCAN hybrid (12.1% exact exchange, which is 1/ε∞ in r²SCAN) are single points on those. Each supercell's energy follows our DFT code's search for lower electronic states, magnetic ones included. The reference is a perfect supercell of 576 atoms with the same length along the line. Forces are under 0.02 eV/Å, at the k-point (¼, ¼, ¼). Charged cells have Kumagai and Oba's correction, with r²SCAN's static permittivity (a mean of 10.3), and the two cells are aligned by the potential at the atoms farthest from the cores. A charge counts only where our own test finds its carriers bound to the defect, and not spread through the cell or along a core. A carrier that only a hybrid's own relaxation would trap is missed.", "search": "At the core the learned potential PET-MAD made 64 relaxations, from unlike sites and from random leaps. At each charge of the main search another learned potential relaxed 44 starts. DFT relaxed 46 structures: the lowest of those and some sites picked for their strain or bonding, and at other charges its own lowest and some with a bond opened, and some in or beside the form in which the clean core traps a pair of carriers. The perfect crystal was searched likewise, with 3 in DFT.", "known_errors": "This kind of calculation missed its small check against measurements. In Si, r²SCAN binds neutral O 44% and neutral B 90% more strongly than measured, and neutral Au 53% more weakly, though measurements average over sites. A weaker check of sites, mostly against images of nitride alloys, passed with 9 of 10: in eight cases in GaN, AlN and diamond (four from one experiment) r²SCAN puts the solute on the observed side of the core, as its size alone would, and in GaN it picks the dislocation that gathers more Al, but not the one that gathers more Mg. Binding energies in other hosts, and the charge levels, are unchecked. In 15 repeats, a cell with 1.8 times the atoms changed r²SCAN's binding by 0.025 eV (3%) on average, and by up to 0.08 eV (20%) for a charged dopant in GaAs. In 5, a longer line changed it by 0.016 eV (1%) on average. In 29 random cases, two searches from different seeds, one twice as wide and neither with exchanges of atoms, gave main values within 0.05 eV in 25. For a vacancy and an interstitial in SiC they differed by 0.6 and 0.7 eV (19 and 66%). In 6 cases the energy at some charge differed by over 0.1 eV, so the other charges and the levels are less sure. On 67 bindings in 14 semiconductors, r²SCAN in VASP differed by 0.024 eV (2%) on average, and at most by 0.18 eV (43%), for Cu in InP. That leaves out five in which VASP ended in another spin state, and those in which it gave no value. In 58 tests of r²SCAN, PBEsol and RPBE on small cells, these settings gave forces within 0.5% of those at 600 eV with the default cores.", "doubts": ["A charged defect's binding here includes the electrostatic potential of a charged line, which depends on the distance to the other core, and in a real crystal on its screening.", "Some of these results are doubtful; see the notes after them."], "charge": {"at_the_core": -1, "in_the_perfect_crystal": 1}, "binding_energy_eV": {"r²SCAN": 1.11, "HSE06": 0.86, "dielectric-dependent r²SCAN hybrid": 1.07}, "agreement": "All find attraction. They span 0.25 eV, or 25% of their mean size.", "by_charge": {"+1": {"r²SCAN at the core": "4 Al at 2.36–2.45 Å, 0.0 μB", "r²SCAN in the perfect crystal": "4 Al at 2.47 Å, 0.0 μB", "binding_eV": {"r²SCAN": 0.06, "HSE06": 0.07}}, "0": {"r²SCAN at the core": "4 Al at 2.39–2.45 Å, 1.0 μB, and metastable, as freeing carriers to a band gains 0.08 eV", "r²SCAN in the perfect crystal": "leaves electrons in a band"}, "−1": {"r²SCAN at the core": "3 Al at 2.30–2.37 Å, 0.0 μB", "r²SCAN in the perfect crystal": "leaves electrons in a band"}, "−2": {"r²SCAN at the core": "3 Al at 2.29–2.32 Å, 1.0 μB", "r²SCAN in the perfect crystal": "not calculated"}, "−3": {"r²SCAN at the core": "3 Al at 2.30–2.34 Å, 0.0 μB", "r²SCAN in the perfect crystal": "not calculated"}}, "charge_levels": {"about": "Transitions between the charges that count, in eV above the perfect crystal's valence edge, so with no shallow, hydrogen-like ones. HSE06 has only the charges that r²SCAN makes stable, or nearly so, in or near its gap, at the core or in the crystal. The core's are given only within the window in which the clean core stays neutral, as judged by the clean array's bands and by opening a bond to trap two carriers. Here it's narrowed by a deeper trap, which separate runs found by relaxing a guest's charged form without the guest.", "r²SCAN": {"crystal's_gap": 1.81, "in_the_perfect_crystal": "none found", "window": [0.78, 0.96], "at_the_core": {"−1/−3": 0.92}, "binding_eV_with_the_Fermi_level_at_the_window's_ends": [0.86, 1.31]}, "HSE06": {"crystal's_gap": 2.09, "in_the_perfect_crystal": "none found", "window": [0.77, 1.23], "at_the_core": {"−1/−3": 1.18}, "binding_eV_with_the_Fermi_level_at_the_window's_ends": [0.32, 1.34]}}, "by_place": {"about": "r²SCAN's binding at each unlike place that it relaxed, with the charge +1 there and in the perfect crystal. It leaves out 4 where the defect didn't hold that charge or the other dislocation changed, which may be lower.", "columns": ["x from the core's middle (Å)", "y", "the clean site's volume (% over the crystal's)", "nearest atoms", "binding (eV)"], "rows": [[-2.1, -3.7, -6.1, "4 Al at 2.36–2.45 Å", 0.06], [-9.1, 9.6, 0.1, "4 Al at 2.47–2.48 Å", -0.02, "between the dislocations"], [1.3, -3.7, -5.3, "4 Al at 2.39–2.46 Å", -0.05], [1.3, -3.7, -4.7, "4 Al at 2.38–2.54 Å", -0.08], [0.4, 3.0, 6.3, "4 Al at 2.47–2.69 Å", -0.51]]}, "structures_in_r²SCAN": {"about": "Of the main states. Atoms are given in Å from the guest, with z along the line, and at the core y normal to {111}. The crystal's nearest neighbours are 2.46 Å apart. A Löwdin charge depends on its basis, and suits only a comparison of the two places.", "clean_core": {"period_ang": 8.03, "in_8.03_ang_of_line": {"rings_of_3_4_5_or_7_atoms": {"5": 4, "7": 8}, "atoms_without_their_four_usual_neighbours": {"As bonded to 3 Al and 1 As": 4}}, "shortest_and_longest_bonds_ang": {"Al–As": [2.39, 2.56], "As–As": [2.51, 2.51]}, "least_and_greatest_bond_angle_deg": [94, 133]}, "at_the_core": {"ang_from_the_core's_middle": 0.6, "side": "level with its middle", "clean_site's_Voronoi_volume_percent_over_the_crystal's": 2.0, "clean_site's_neighbours": {"Al": 3, "As": 1}, "electron's_potential_energy_at_the_clean_site_over_the_far_atoms'_eV": -1.09, "nearest_atoms": "3 Al at 2.30–2.37 Å", "ang_off_its_site": 0.83, "host_atoms_that_moved_over_0.3_bonds": 4, "Lowdin_charge_e": -0.31, "moment_added_to_the_cell_muB": 0.0, "charge_correction_eV": 0.07, "atoms": ["S 0.00 0.00 0.00", "Al -0.88 0.95 -1.90", "Al -0.13 -2.31 -0.02", "Al -0.84 0.89 2.03", "As 2.75 0.13 1.81", "As -3.18 0.13 1.85", "As -3.20 0.16 -2.11", "As 0.92 -3.13 2.01", "As -0.24 3.30 1.95", "As 1.05 -3.12 -2.01", "As 0.23 0.11 -3.87", "As -0.33 3.38 -2.00", "As -2.39 -3.17 -0.10", "Al 4.02 0.92 -0.12", "Al 3.20 -2.25 1.92", "Al -4.29 1.02 -0.12"]}, "in_the_perfect_crystal": {"nearest_atoms": "4 Al at 2.47 Å", "ang_off_its_site": 0.0, "host_atoms_that_moved_over_0.3_bonds": 0, "Lowdin_charge_e": -0.24, "moment_added_to_the_cell_muB": 0.0, "charge_correction_eV": 0.08, "atoms": ["S 0.00 0.00 0.00", "Al 2.33 0.82 0.00", "Al 0.00 -2.47 0.00", "Al -1.16 0.82 2.02", "Al -1.16 0.82 -2.02", "As -1.15 3.27 -1.99", "As -3.46 -0.01 1.99", "As -1.15 3.27 1.99", "As 1.16 -3.25 -2.00", "As -3.46 -0.01 -1.99", "As 3.45 -0.01 2.00", "As 1.16 -3.25 2.01", "As 3.45 -0.01 -2.01", "As -2.31 -3.25 0.00", "As 2.30 3.27 0.00", "As 0.01 -0.01 -4.00", "As 0.01 -0.01 4.00"]}}, "notes_on_the_results": {"doubts": ["Atoms over two bonds from the defect moved by up to 1.2 Å, so the core has shifted or been rebuilt, and the value holds for one defect in each 16 Å of line."]}, "run_times": ["r²SCAN relaxation of the host alone in the dipole's cell, with a search for lower electronic states, in our DFT code (576 atoms): 30 s on one H100.", "a search of a defect's sites and shapes, with the learned potential PET-MAD, 2 runs (576 atoms): 160 to 236 s each on 16 vCPUs (AMD EPYC, Intel Xeon).", "r²SCAN relaxation of the defect in the dipole's cell, with a search for lower electronic states, in our DFT code, 46 runs (576 atoms): 29 to 224 s each on one H100.", "relaxations with a learned potential, and not DFT, 8 runs (576 atoms): 2 to 18 s each on one shared H100.", "r²SCAN relaxation of the host after the guest has left, in the dipole's cell, with a search for lower electronic states, in our DFT code, 6 runs (576 atoms): 47 to 205 s each on one H100.", "HSE06 single point of the defect in the dipole's cell, with a search for lower electronic states, in our DFT code, 4 runs (576 atoms): 50 to 59 s each on one H100.", "HSE06 single point of the host alone in the dipole's cell, with a search for lower electronic states, in our DFT code (576 atoms): 49 s on one H100.", "r²SCAN relaxation of carriers that the clean core traps, in the dipole's cell, with a search for lower electronic states, in our DFT code, 2 runs (576 atoms): 32 to 213 s each on one H100.", "HSE06 single point of carriers that the clean core traps, in the dipole's cell, with a search for lower electronic states, in our DFT code (576 atoms): 50 s on one H100.", "dielectric-dependent r²SCAN hybrid single point of the defect in the dipole's cell, with a search for lower electronic states, in our DFT code (576 atoms): 68 s on one H100.", "dielectric-dependent r²SCAN hybrid single point of the host alone in the dipole's cell, with a search for lower electronic states, in our DFT code (576 atoms): 77 s on one H100.", "r²SCAN relaxation of the host alone in the perfect supercell, with a search for lower electronic states, in our DFT code (576 atoms): 24 s on one H100.", "r²SCAN relaxation of the defect in the perfect supercell, with a search for lower electronic states, in our DFT code, 3 runs (576 atoms): 27 to 58 s each on one H100.", "HSE06 single point of the defect in the perfect supercell, with a search for lower electronic states, in our DFT code (576 atoms): 49 s on one H100.", "HSE06 single point of the host alone in the perfect supercell, with a search for lower electronic states, in our DFT code (576 atoms): 50 s on one H100.", "dielectric-dependent r²SCAN hybrid single point of the defect in the perfect supercell, with a search for lower electronic states, in our DFT code (576 atoms): 69 s on one H100.", "dielectric-dependent r²SCAN hybrid single point of the host alone in the perfect supercell, with a search for lower electronic states, in our DFT code (576 atoms): 72 s on one H100."]}